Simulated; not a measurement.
{"film": "amorphous In–Sn–Zn oxide (In:Sn:Zn = 1:1:1)", "defect": "a proton", "series": "Protons in whole cells of amorphous oxides, from film to film", "method": "Plane-wave PAW DFT in our DFT code, at the one k-point (¼, ¼, ¼) and at the film's own fixed lattice. r²SCAN found the structures, with the middle of a smooth cutoff at 330 eV in the searches and then at 540 eV. HSE06, DD-PBE0 and HISS are single points at those structures, at 510 eV. DD-PBE0 has 1/ε∞ = 0.256 of exact exchange, by the film's calculated ε∞, and HISS is a double range-separated hybrid. An even number of electrons was relaxed without spin, and then tested for a lower magnetic state in r²SCAN, but not in the hybrids. \"HSE06, relaxed\" has each structure converged again in HSE06. The search alone was at the k-point (½, ½, ½). A site is named by the metals about its O in the perfect film. The proton was relaxed from three starts on every O, and from more on the lower ones, with no anneal of the film. The hydride was relaxed in holes throughout the cell, and again about the lowest. A minimum or a hop wasn't kept if its atoms that move over 0.5 Å are 20 or more, and form a chain across the cell, and so join their own images. A glass can relax for good when it's disturbed. So at low or limiting minima the defect was undone and the film relaxed, and any gain of over 0.05 eV was added back there, and at each minimum that is nearer to that film than to the first. That test can miss a gain, so a low site may still owe some of its depth to one. It can also find a gain that a form hadn't taken, which puts that form too high. At −1, H was also searched throughout the cell as a hydroxyl beside two electrons that metals trap, mostly by drawing two metals together as the O between them made way, or by making room for a lone pair on any Sn, Sb or Ge. That search was at (¼, ¼, ¼), and passed over any form whose undoing left the glass itself lower. Each such form has its own correction for images. It had no hops, so how fast it arises is unknown. The table's energies are r²SCAN single points at 540 eV on the search's structures. An O's lowest minimum may also be one that the search for hops came upon, and the low sites were searched hardest. The cell's lowest were relaxed again at 540 eV. A formation energy has the Fermi level at the same method's conduction edge, with the atoms at rest, counts O from ½O₂ and H from ½H₂, and has Kumagai and Oba's correction for a charge's images, as the mean over the cell's converged structures at that charge. The level is the Fermi level at which the lowest forms that were found at the two charges tie, wherever they lie in the cell. It's counted from that edge, so one in the gap is negative. Lengths, charges and harmonic wavenumbers are r²SCAN's. A metal counts as bonded to O and to H within 2.65 and 2.45 Å for In, 2.6 and 2.35 Å for Sn and 2.5 and 2.25 Å for Zn. A bond to O is broken or made if it passes that by 0.15 Å on both sides.", "film's_making": "The film is modelled by 6 cubic and periodic cells of 150 atoms, with no surface and no hydrogen of their own. They're fully oxidised (In at +3, Sn at +4, Zn at +2), so no cation dopes them, and they have no carriers. A learned potential cooled each from a melt, at 30 K/ps from 1,900 to 700 K, at no pressure. Its cations began mixed at random, and cells so small can't show whether they would separate. 1 more of this film's cells was dropped for beginning to crystallise. r²SCAN relaxed the cells to zero pressure, though a cube keeps a shear stress, mostly of 1 to 2 GPa, and aged them: it put a vacancy (neutral, and +2) or a proton at each O, or a hydride beside each metal atom, relaxed, undid that and relaxed again, and kept forms that were over 0.04 eV lower with no O–O or metal–metal bond. A wider search can still find lower ones. A sputtered or ALD film isn't made so, and its structure may differ.", "known_errors": "The following tests are of the same methods in amorphous In–Ga–Zn oxides, and not in this film. In six cells of different compositions, r²SCAN's search for the proton went on with more starts at every O and about 70% more hops, which lowered the lowest site in one, by 0.06 eV. An anneal by a learned potential, of 32 ps at up to 900 K, then led to a deeper site in two, by 0.12 and 0.18 eV (9 and 15% of the long-range barrier), or in all six, by up to 0.5, if changes that span the cell count. None of those cells was of lowered density. Some of a site's depth in a hybrid may be a gain of the film's that r²SCAN lacks. The remaining tests were of defects at single sites in such films. Forms in five compositions were relaxed again in cells eight times as large, in r²SCAN at the lower cutoff and with no new search. Some bare vacancies then gave their electrons to the band, and fell by 0.4 to 1.5 eV (30% of r²SCAN's gap or more), so the small cell can hold forms that a film wouldn't. They were all three neutral ones whose filled level lay within 0.3 eV of the conduction edge, three of 13 from there to 0.7, and seven of nine at +1 within 0.6, but none of 13 deeper forms. With electrons kept at the defect, 39 levels moved by 0.05 eV (root mean square; 4% of that gap), and 81 formation energies by 0.06, but 20 others, in which more than five atoms move over 0.5 Å, by 0.18 (15%). At the same structures, 16 r²SCAN levels differed in VASP by 0.04 eV, and 40 formation energies by 0.07 (root mean squares; 3 and 5% of the gap). From each method's conduction edge, 29 levels lay on average 0.57 eV higher in r²SCAN than in the RPA with G₀W₀'s edge, and 0.40 higher in HSE06 (19 and 14% of G₀W₀'s gap). DD-PBE0's and HISS's differed from the RPA's by 2 and 5% of it (root mean squares), though their gaps are 17% wider. Those tests were made before the hydroxyl was searched at −1. With about twice the starts its energy stayed within 0.05 eV at 17 of 24 sites, fell at six, by up to 0.3 eV (about 25% of r²SCAN's gap), and rose at one, by 0.4. A site then also starts from the whole cell's other minima, which lowered about one in eight, by a median of 0.3 eV and up to 1.2. Others may be missed by as much. In cells eight times as large, 20 forms with two electrons trapped beside one H were relaxed again too. Five of the nine whose filled level lay over r²SCAN's conduction edge or within 0.3 eV of it gave them to the band, but none of 11 deeper ones. With their electrons kept, their levels moved by 0.05 eV (root mean square; 3% of r²SCAN's gap). With the hydroxyl, 13 r²SCAN levels differed in VASP by 0.02 eV (2% of the gap), and 11 lay on average 0.57 eV over the RPA's, HSE06's 0.36 over, DD-PBE0's 0.04 under and HISS's 0.06 over (19, 12, 1 and 2% of G₀W₀'s gap). The correction for images puts its whole charge at the H, which by a model of two point charges lowers its level by about 0.02 eV.", "lab_check": "Nothing that this method gives for defects in this film has been checked against measurements. Against six measured amorphous oxides with Sn or Mg, HSE06's gaps were on average 31% too narrow, and HISS's and DD-PBE0's 12 and 15% off (root mean squares). What follows is of the same method in oxides of In, Ga and Zn alone. We found no measured thermodynamic level or formation energy of this defect in an amorphous film, so those and their trends with composition are unchecked. r²SCAN and HSE06 make H a shallow donor in crystalline ZnO, In₂O₃ and β-Ga₂O₃, as H or muonium is observed to be, while DD-PBE0 and HISS put its (+1/−1) level 0.3 eV under β-Ga₂O₃'s conduction edge. In dense amorphous InGaZnO₄ each method makes the lowest H⁺ stabler than the lowest H⁻ up to the conduction edge, in all eight cells, and in HSE06 no neutral atom was stable at any of 58 sites, as measured carriers and muons imply. A hydroxyl beside two trapped electrons, which was searched after that check, is stabler than the cell's lowest H⁺ at the edge in one of them in DD-PBE0 and HISS, and in none in r²SCAN or HSE06. With no bar set, H⁻'s filled level there (at the 50 or so sites where it stood out from the valence band) was on average 27% shallower in HSE06 than a measured state that grows with H but may be OH's, and 3 to 6% deeper in HISS and DD-PBE0. Five of hydrogen's harmonic wavenumbers in crystalline ZnO and In₂O₃ were 5.3% from measured ones in r²SCAN (root mean square, with the stretches' anharmonicity taken out), which just misses our bar of 5%. HSE06's gap of amorphous InGaZnO₄ is 21% under measured ones, and DD-PBE0's and HISS's are 8 to 9% over.", "cell": {"name": "cell 6", "atoms": "In20 Sn20 Zn20 O90", "side_Å": 12.39, "film's_density_g/cm³": 6.49, "defects_per_cm³": "5e+20"}, "table_in_r²SCAN": {"columns": "the O and its metals; and at its lowest minimum, H's distances to that O and to the next in Å, the furthest move of an atom of the film in Å, and the energy. Energies are in eV, over the table's lowest.", "rows": ["60 Sn3 1.029 1.63 0.6 1.94", "61 InSnZn 0.979 1.95 1.1 0.77", "62 In2Sn2 0.984 1.95 0.4 1.37", "63 InSnZn 0.973 2.35 0.9 0.35", "64 InSnZn 0.973 2.41 0.2 0.68", "65 InSnZn 1.012 1.63 0.8 0.24", "66 InSnZn 1.081 1.40 0.5 0.50", "67 SnZn2 1.002 1.54 0.9 0.00", "68 In2Zn2 0.987 1.66 1.5 0.69", "69 InSn2Zn 0.975 2.11 1.0 1.41", "70 In2SnZn 1.013 1.64 0.9 0.81", "71 Sn2Zn 0.978 2.02 0.9 0.82", "72 InSnZn2 0.981 1.91 1.3 0.32", "73 In2Sn2 0.975 2.06 0.4 1.71", "74 InSn2 0.984 1.99 0.5 0.68", "75 In2SnZn 0.973 2.23 0.8 1.05", "76 Sn2Zn 0.969 2.66 0.6 0.76", "77 In2SnZn 1.007 1.62 1.3 0.93", "78 In3Zn 0.971 2.24 0.7 1.38", "79 In3Sn 0.989 1.62 0.6 1.16", "80 In2Sn2 0.981 1.81 0.4 0.89", "81 In2SnZn 0.987 1.78 0.6 1.11", "82 InSnZn 1.005 1.73 0.4 0.77", "83 In2Sn2 1.011 1.58 0.6 1.17", "84 In2Zn2 0.993 1.68 0.8 0.49", "85 In2Sn 1.036 1.57 0.4 0.78", "86 InSnZn2 0.996 1.80 0.9 0.92", "87 In2Sn 0.968 2.37 0.3 1.12", "88 In3 1.000 1.68 0.4 0.79", "89 In2SnZn 0.989 1.71 0.6 0.98", "90 In2Sn 1.003 1.64 0.5 0.88", "91 In2Sn 0.970 2.69 0.5 1.32", "92 In2Sn 0.983 1.81 0.5 1.20", "93 InSn2 1.008 1.74 0.3 0.70", "95 InZn3 1.019 1.60 0.8 0.17", "96 In3Sn 0.970 2.16 0.6 1.00", "97 InSn2 0.982 1.85 0.3 1.02", "98 In2SnZn 0.978 2.22 1.4 1.65", "99 InSn2Zn 0.973 1.93 0.5 0.98", "100 In2Sn 0.974 2.46 0.3 1.20", "101 InSnZn2 0.989 1.89 1.1 1.01", "102 InSn2Zn 0.997 1.76 0.6 1.64", "103 SnZn3 0.971 2.24 0.4 0.26", "104 InSnZn2 0.980 2.35 0.6 1.29", "105 In2SnZn 0.978 1.83 0.4 1.28", "106 In2SnZn 0.974 2.18 0.5 1.14", "107 In2SnZn 1.010 1.72 0.9 1.19", "108 InSnZn 0.969 2.40 0.2 0.07", "109 In2Sn 0.980 1.83 0.6 1.08", "110 Sn2Zn 0.982 1.97 0.4 0.23", "111 SnZn2 0.970 2.74 0.4 0.77", "112 InZn3 0.970 2.30 0.5 0.86", "113 In3Sn 0.984 1.93 0.6 1.25", "114 In2Sn 1.005 1.69 1.3 0.64", "116 InSn2 0.981 2.04 0.5 0.62", "118 InSn2 0.996 1.80 0.3 1.00", "119 Sn2Zn 0.993 1.84 1.7 0.84", "120 InSnZn 1.003 1.68 0.9 0.10", "121 InSn2Zn 0.972 2.30 0.9 1.08", "122 In3Zn 1.038 1.48 0.5 1.12", "123 InSn2 0.972 2.28 0.6 1.22", "124 InSnZn 0.986 1.81 0.3 0.40", "125 InSnZn2 0.979 2.08 1.5 0.67", "126 In2SnZn 0.998 1.84 0.9 1.05", "127 Sn2Zn2 0.977 2.15 1.2 1.18", "128 In2SnZn 1.007 1.53 1.6 0.49", "129 SnZn3 1.001 1.82 1.2 0.67", "130 InSnZn2 1.003 1.70 0.6 0.40", "131 Sn2Zn 0.978 2.20 0.9 1.14", "132 Sn2Zn 0.972 2.14 0.5 0.55", "133 SnZn3 0.983 2.01 0.8 0.83", "134 In2Zn 0.977 2.19 0.6 0.64", "135 InSnZn 0.974 2.13 0.4 0.56", "136 In2Sn2 0.978 2.26 0.5 1.45", "137 InSn2Zn 0.971 1.93 0.8 1.30", "138 InSnZn 0.977 2.11 0.3 1.05", "139 Sn2Zn2 1.023 1.62 1.0 0.37", "140 InSn2 0.987 1.85 0.2 0.47", "141 Sn3Zn 0.980 2.11 0.5 1.68", "142 InSnZn2 0.991 1.73 0.8 0.71", "143 Sn2Zn2 0.995 1.65 0.5 0.96", "144 InSnZn 0.987 1.72 0.5 0.71", "145 InSnZn 0.981 2.01 0.5 0.60", "146 InSnZn2 1.040 1.47 0.8 0.61", "147 InSnZn2 1.033 1.44 1.0 0.77", "148 In2Sn 1.016 1.56 0.5 0.37"], "mean_eV": 0.87, "standard_deviation_eV": 0.4, "mean_by_metals_eV": {"InSnZn": "0.52 at 13 sites", "SnZn3": "0.58 at 3 sites", "Sn2Zn": "0.72 at 6 sites", "InSnZn2": "0.74 at 9 sites", "InSn2": "0.82 at 7 sites", "Sn2Zn2": "0.84 at 3 sites", "In2Sn": "0.96 at 9 sites", "In2SnZn": "1.06 at 11 sites", "In3Sn": "1.14 at 3 sites", "InSn2Zn": "1.28 at 5 sites", "In2Sn2": "1.32 at 5 sites"}}, "O_on_which_no_minimum_was_kept": {"InSn2": 2, "Sn2Zn": 1, "InSn2Zn": 1}, "cell's_gap_eV": {"r²SCAN": 0.93, "HSE06": 1.97, "DD-PBE0": 2.72, "HISS": 2.87, "HSE06, relaxed": 2.05}, "lowest_at_charge_+1": [{"site": "O 67 (SnZn2)", "its_metals_in_the_perfect_film_(and_how_many_O_each_has)": "Zn at 1.93 Å (4 O), Sn at 1.96 Å (5 O), Zn at 2.17 Å (5 O)", "hydrogen_is": "a hydroxyl", "hydrogen": [{"nearest_O_Å": 1.002, "next_O_Å": 1.54, "between_those_O_Å": 2.51, "nearest_O's_metals": "Zn at 1.93 Å (4 O), Sn at 1.99 Å (6 O)", "Bader_charge_e": 0.64}], "H's_wavenumbers_cm⁻¹": [2945, 1219, 863], "film's_change": {"furthest_move": "O by 0.88 Å", "move_over_0.5_Å": "2 O", "bonds_broken": "2 Zn–O", "bonds_made": "1 Sn–O"}, "atoms_within_3.5_Å_xyz": "H 0.00 0.00 0.00; O 0.71 -0.24 0.66; O -0.84 0.12 -1.28; Zn 2.39 0.33 -0.09; Zn -0.32 -1.90 -1.69; Sn 0.27 -0.14 2.60; O -2.12 -1.57 -0.03; Sn -2.67 0.46 -0.59; O 1.84 1.45 -1.57; Sn 0.18 0.94 -2.80; O 0.45 2.84 0.71; O -1.81 0.04 2.37; O -2.24 2.21 0.43; O -0.31 -2.34 2.15; O 0.82 -0.96 -3.02", "formation_energy_eV": {"r²SCAN": -1.47, "HSE06": -1.43, "DD-PBE0": -1.11, "HISS": -1.22, "HSE06, relaxed": -1.37}}, {"site": "O 67 (SnZn2)", "its_metals_in_the_perfect_film_(and_how_many_O_each_has)": "Zn at 1.93 Å (4 O), Sn at 1.96 Å (5 O), Zn at 2.17 Å (5 O)", "hydrogen_is": "a hydroxyl", "hydrogen": [{"nearest_O_Å": 1.019, "next_O_Å": 1.51, "between_those_O_Å": 2.51, "nearest_O's_metals": "Zn at 1.99 Å (4 O), Sn at 2.00 Å (5 O)", "Bader_charge_e": 0.64}], "H's_wavenumbers_cm⁻¹": [2675, 1245, 1019], "film's_change": {"furthest_move": "O by 0.42 Å", "bonds_broken": "1 Zn–O"}, "atoms_within_3.5_Å_xyz": "H 0.00 0.00 0.00; O 0.70 -0.28 0.68; O -0.78 0.31 -1.25; Zn 2.34 0.53 -0.08; Zn -0.31 -1.71 -1.81; O -2.14 -1.36 -0.10; Sn 0.31 0.32 2.55; Sn -2.66 0.66 -0.63; O -1.74 0.21 2.26; O 1.84 1.65 -1.57; Sn 0.18 1.17 -2.80; O 0.45 3.00 0.74; O 0.80 -0.72 -3.12; O -2.23 2.40 0.40; Zn 1.07 -3.11 0.91; Sn -2.28 -1.76 1.84; O 0.75 -3.18 -1.06", "formation_energy_eV": {"r²SCAN": -1.47, "HSE06": -1.41, "DD-PBE0": -1.09, "HISS": -1.16, "HSE06, relaxed": -1.35}}, {"site": "O 108 (InSnZn)", "its_metals_in_the_perfect_film_(and_how_many_O_each_has)": "Zn at 1.98 Å (6 O), Sn at 2.03 Å (6 O), In at 2.05 Å (5 O)", "hydrogen_is": "a hydroxyl", "hydrogen": [{"nearest_O_Å": 0.968, "next_O_Å": 2.41, "between_those_O_Å": 2.91, "nearest_O's_metals": "Zn at 2.12 Å (6 O), In at 2.18 Å (6 O), Sn at 2.25 Å (6 O)", "Bader_charge_e": 0.58}], "H's_wavenumbers_cm⁻¹": [3707, 867, 692], "film's_change": {"furthest_move": "O by 0.20 Å"}, "atoms_within_3.5_Å_xyz": "H 0.00 0.00 0.00; O 0.11 -0.96 0.02; O 0.88 1.05 1.98; Zn 0.88 -1.08 2.00; O -2.21 0.07 -1.06; In -1.16 -1.60 -1.63; O 2.26 0.80 -1.00; O -0.55 2.56 -0.10; Sn 2.03 -1.38 -1.09; Zn -1.54 1.71 -1.59; O 2.57 -1.24 0.85; Zn 2.59 1.25 0.95; Sn -0.71 2.26 1.88; O 0.70 -1.47 -2.66; Zn 1.21 2.42 -1.60", "formation_energy_eV": {"r²SCAN": -1.41, "HSE06": -1.26, "DD-PBE0": -0.95, "HISS": -0.95, "HSE06, relaxed": -1.22}}], "lowest_H⁻_at_charge_−1,_from_140_starts": [{"hydrogen_is": "H on metal", "hydrogen": [{"nearest_O_Å": 2.486, "its_metals": "In at 1.81 Å (5 O), In at 2.17 Å (6 O)", "Bader_charge_e": -0.42}], "H's_wavenumbers_cm⁻¹": [1534, 799, 606], "film's_change": {"furthest_move": "O by 0.42 Å", "bonds_made": "1 Sn–O and 1 Zn–O"}, "atoms_within_3.5_Å_xyz": "H 0.00 0.00 0.00; In 0.65 -0.59 1.58; In -0.55 -1.78 -1.11; O -1.43 0.24 -2.02; O -0.84 -2.17 1.08; O 1.07 -0.86 -2.32; O 2.62 -0.60 0.53; O -2.95 -0.06 0.77; O 1.52 1.21 2.36; In 1.06 1.24 -2.60; O 2.36 1.68 -1.06; O 1.36 -3.02 -0.50; O -1.64 2.12 2.09; Zn -2.32 -1.16 2.20; O -0.80 -0.41 3.28; Sn 2.68 -1.66 -1.35; Zn 2.91 1.70 0.85", "formation_energy_eV": {"r²SCAN": 1.4, "HSE06": 1.44, "DD-PBE0": 1.11, "HISS": 1.26, "HSE06, relaxed": 1.41}}, {"hydrogen_is": "H on metal", "hydrogen": [{"nearest_O_Å": 2.458, "its_metals": "Zn at 1.61 Å (4 O), In at 1.92 Å (6 O)", "Bader_charge_e": -0.39}], "H's_wavenumbers_cm⁻¹": [1590, 1176, 713], "film's_change": {"furthest_move": "O by 0.44 Å"}, "atoms_within_3.5_Å_xyz": "H 0.00 0.00 0.00; Zn -0.29 -0.52 -1.50; In 0.64 1.76 -0.44; O 1.92 0.22 -1.52; O -1.40 1.99 0.44; O -0.41 -0.58 2.43; O -0.95 -2.21 -0.93; O 0.89 1.83 1.72; In 1.69 -0.30 2.31; O -1.98 0.45 -2.17; Sn -1.08 1.37 2.45; O 2.24 -1.83 0.85; In 0.71 -3.13 0.10; O -3.33 -0.10 0.31", "formation_energy_eV": {"r²SCAN": 1.41, "HSE06": 1.32, "DD-PBE0": 0.98, "HISS": 0.92, "HSE06, relaxed": 1.27}}], "level_(+1/−1)_with_H⁻_alone_at_−1,_from_the_conduction_edge_eV": {"r²SCAN": 1.44, "HSE06": 1.37, "DD-PBE0": 1.04, "HISS": 1.07, "HSE06, relaxed": 1.32}, "methods_agree_on_its_sign": true, "lowest_hydroxyls_beside_two_trapped_electrons_at_charge_−1,_from_396_starts": [{"hydrogen_is": "a hydroxyl", "hydrogen": [{"nearest_O_Å": 0.969, "next_O_Å": 2.17, "between_those_O_Å": 2.71, "nearest_O's_metals": "Sn at 2.14 Å (6 O), Zn at 2.31 Å (5 O), Zn at 2.46 Å (5 O)", "Bader_charge_e": 0.57}], "trapped_electrons": {"of_the_highest_filled_level": "In with 4 O has 26% (and gains 0.77 e), In with 5 O has 9% (and gains 0.23 e)", "closest_of_those_metals": "In–In at 2.86 Å, against 4.75 in the perfect film"}, "H's_wavenumbers_cm⁻¹": [3696, 912, 659], "film's_change": {"furthest_move": "In by 2.02 Å", "move_over_0.5_Å": "2 In and 1 Zn", "bonds_broken": "4 In–O and 1 Zn–O", "bonds_made": "2 In–O, 1 Sn–O and 2 Zn–O"}, "atoms_within_3.5_Å_xyz": "H 0.00 0.00 0.00; O 0.89 -0.27 -0.29; O -1.56 -0.51 -1.41; Sn 1.94 -0.44 1.57; Zn 0.06 -1.39 -2.13; Zn 0.84 1.69 -1.78; O 0.22 -0.06 2.59; O -0.15 2.60 -0.35; O -2.27 0.57 1.45; Zn -1.41 2.25 1.14; In -2.59 -1.60 0.00; O -1.19 -2.64 1.48; O 2.35 1.71 1.61; O 1.18 -0.13 -3.22; O 1.95 -2.49 1.38; In -1.68 -0.84 2.95", "formation_energy_eV": {"r²SCAN": 0.34, "HSE06": 0.3, "DD-PBE0": -0.01, "HISS": 0.25, "HSE06, relaxed": 0.22}, "notes": ["Here, in r²SCAN, the highest filled level lies over the conduction edge or within 0.3 eV of it, so in a larger cell the band may take its electrons."]}, {"hydrogen_is": "a hydroxyl", "hydrogen": [{"nearest_O_Å": 1.019, "next_O_Å": 1.57, "between_those_O_Å": 2.58, "nearest_O's_metals": "Zn at 1.96 Å (4 O), Sn at 2.02 Å (6 O)", "Bader_charge_e": 0.62}], "trapped_electrons": {"of_the_highest_filled_level": "Sn with 4 O has 33% (and gains 0.99 e)"}, "H's_wavenumbers_cm⁻¹": [2669, 1301, 1024], "film's_change": {"furthest_move": "O by 1.92 Å", "move_over_0.5_Å": "9 O, 4 Zn and 1 In", "bonds_broken": "1 In–O, 2 Sn–O and 7 Zn–O", "bonds_made": "3 In–O, 3 Sn–O and 6 Zn–O"}, "atoms_within_3.5_Å_xyz": "H 0.00 0.00 0.00; O 0.79 0.49 0.43; O -1.27 -0.83 -0.41; Zn 0.60 -0.23 2.24; Sn 0.78 2.36 -0.33; Zn -0.28 -2.06 -1.53; O 1.19 1.16 -2.16; O -1.09 2.21 -1.21; Zn -2.36 -1.02 1.24; In -2.64 0.62 -1.18; O -1.29 -0.34 2.69; O 1.81 -2.00 -1.34; O 1.56 -1.94 2.00; Zn -0.49 1.28 -3.21; Sn -1.94 2.12 1.99", "formation_energy_eV": {"r²SCAN": 0.41, "HSE06": 0.36, "DD-PBE0": 0.04, "HISS": 0.26, "HSE06, relaxed": 0.32}, "notes": ["Here, in r²SCAN, the highest filled level lies over the conduction edge or within 0.3 eV of it, so in a larger cell the band may take its electrons.", "The film doesn't go back once this form is undone, but in r²SCAN stays 0.73 eV over where it began, which could hide a gain of its own."]}], "that_level_with_the_lower_of_H⁻_and_a_hydroxyl_beside_two_trapped_electrons_eV": {"r²SCAN": 0.91, "HSE06": 0.86, "DD-PBE0": 0.55, "HISS": 0.73, "HSE06, relaxed": 0.8}, "methods_agree_on_that_one's_sign": true, "note_on_it": "In r²SCAN it rests on a shallow trap, whose electrons the band may take in a larger cell.", "notes": ["The defect was undone at 74 minima of charge +1, and the film gained under 0.05 eV at each."], "run_times": ["rough r²SCAN relaxations of a search, in our DFT code, 176 runs (150 to 151 atoms): 97 to 4,370 s each on 4 vCPUs (AMD EPYC, Intel Xeon).", "r²SCAN single points at the search's sites, with the search for lower states, in our DFT code, 5 runs (151 atoms): 14 to 107 s each on one H100.", "r²SCAN relaxation and single point, in our DFT code, 13 runs (150 to 151 atoms): 153 to 625 s each on 8 vCPUs (AMD EPYC, Intel Xeon).", "single points in HSE06, DD-PBE0, HISS, with the search for lower states, in our DFT code, 28 runs (150 to 151 atoms): 36 to 83 s each on one H100.", "HSE06 relaxation and single point, in our DFT code, 12 runs (150 to 151 atoms): 22 to 45 s each on one H100.", "single points in r²SCAN, HSE06, DD-PBE0, HISS, with the search for lower states, in our DFT code (150 atoms): 102 s on one H100.", "single points in HSE06, with the search for lower states, in our DFT code (150 atoms): 49 s on one H100.", "the whole cell's rough r²SCAN force constants, by finite differences, in our DFT code, 23 runs (151 atoms): 107 to 158 s each on one H100.", "r²SCAN saddle search and single point, in our DFT code, 16 runs (151 atoms): 193 to 1,036 s each on 8 vCPUs (AMD EPYC, Intel Xeon).", "HSE06 saddle search and single point, in our DFT code, 16 runs (151 atoms): 27 to 57 s each on one H100.", "the molecule H₂ in each method, in our DFT code (2 atoms): 73 s on one H200.", "r²SCAN force constants by finite differences, in our DFT code, 11 runs (151 atoms): 148 to 1,046 s each on 8 vCPUs (AMD EPYC, Intel Xeon)."]}